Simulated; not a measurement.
{"material": "amorphous SiO₂/largely crystalline HfO₂ with an oxide layer of 75% Ge and 25% Ba", "family": "dipole layers between amorphous silica and largely crystalline hafnia", "design": {"dopant": "Ba", "codopant": "Ge", "share": 75}, "added_cations_1e14_per_cm2": {"Ba": 1.81, "Ge": 5.44}, "method": "Learned potentials made this structure. NEP89 quenched the two films, and PET-MAD relaxed them, and then, with every mass set to 25 u, melted the middle of the stack at 5000 K, held it at 3200 K for 4.5 ps, cooled it to 1400 K in 9 ps and then to 100 K, and relaxed it. r²SCAN at 500 eV (PAW, Γ point, dipole correction) then relaxed it for up to 12 steps, towards 0.12 eV/Å. Atoms tagged 0 stayed where the potentials put them, and those tagged 2 moved as one body. The undoped stacks' and crystalline oxides' values were calculated beforehand in the DFT code, with the same PAW files. A threshold shift is the vacuum step of a blank, which is the same stack with a layer of HfO₂, less this stack's.", "check_against_measurements": "This method missed its check: for six elements, differences between mean shifts were 0.32 V off, where 0.25 was allowed and predicting no change gives 0.44. That supports a large change's direction, and not its size. The other quantities are unchecked. No measured shift was compared for Ba. No measured shift was compared for Ge.", "limits": "There is no silicon channel, gate metal or fixed charge, and the layer was put at the interface by hand. The potentials have no explicit long-range electrostatics. PET-MAD's energies favour large dipoles more than r²SCAN's do, so it probably exaggerates differences between layers. The slab's free faces can set its gap. The melt's height is fixed by an assumed volume for each oxide, which the added thickness mostly repeats.", "note": "This is one small glass. Its step scatters from glass to glass by 0.6 to 1.2 V, depending on the layer, so only the mean of many is a prediction. A state's shares are as the DFT code divides it among the atoms, and another division would give other shares.", "zero_of_the_shifts": "The blank only adds HfO₂ to HfO₂, which should shift nothing, yet its vacuum step lies 0.26 ± 0.05 V from that of the stack with no layer, for an unknown cause. So the zero of these shifts is unsure by about that much, and those from the blank were mostly more negative than the measured ones.", "threshold_shift_of_all_cells_V": {"mean": -0.513, "standard_error": 0.077, "cells": 126, "mean_from_the_stack_with_no_layer": -0.243}, "r2SCAN": {"vacuum_step_hafnia_less_silica_eV": -1.325, "slab_gap_eV": 3.885, "highest_filled_state_shares": {"O": 0.95, "Si": 0.0, "Hf": 0.0, "Ba": 0.01, "Ge": 0.03}, "lowest_empty_state_shares": {"O": 0.57, "Si": 0.09, "Hf": 0.02, "Ba": 0.01, "Ge": 0.31}, "threshold_shift_V": -0.235, "largest_force_left_eV_per_angstrom": 0.116, "dopants": {"Ba": {"effective_coordination_number": 5.25, "oxygen_bond_angstrom": 2.656, "share_of_its_oxygens_on_Si": 0.4, "share_of_its_oxygens_on_Hf": 0.7}, "Ge": {"effective_coordination_number": 4.15, "oxygen_bond_angstrom": 1.779, "share_of_its_oxygens_on_Si": 0.27, "share_of_its_oxygens_on_Hf": 0.59}}, "Si_O_Si_bridges": 43, "oxygens_on_one_Si": 10, "O_O_bonds": 0}, "structure_from_the_learned_potentials": {"cell_angstrom": [10.5, 10.5, 29.0], "elements": "O O Si O O O O Si Si O O Si O O O Si O O Si Si Si O O Si O O O Si O O Si Si O O O O O Si Si O O O Si Si O O Si O O Si O O O O O O O O O Si O Si Si O O O O Si Si O O Si O Hf O Hf O Hf Hf O O Hf Hf O O O O Hf O O O O O O O Hf O Hf O Hf O Hf O O Hf O O Hf O O O Hf O Hf O O O O O Hf O O O Hf O O O O Hf Hf O Hf Hf Hf O O O Hf O O O O O Hf O Ba Ba O O O O Ge Ge O O O O O Ge O Ge Ge O O Ge O", "tags": "0111010001010011100100100000110011000100101011101110101000011010111101111122111211212222112221121111121221112222222211111211121212211212222112221111111111111111111111", "positions_angstrom": [[2.293, 9.936, 7.018], [5.151, 9.359, 12.351], [4.338, 10.37, 13.368], [2.588, 5.168, 10.611], [10.026, 10.475, 7.223], [9.755, 0.352, 11.481], [7.614, 9.796, 5.914], [3.198, 8.731, 6.423], [0.568, 2.601, 8.491], [5.174, 1.062, 14.246], [9.346, 1.275, 5.126], [4.991, 2.29, 15.378], [1.461, 1.271, 8.499], [9.196, 4.045, 5.258], [6.275, 4.517, 12.681], [6.123, 6.625, 9.601], [7.733, 9.364, 11.944], [6.15, 9.936, 8.07], [1.002, 10.329, 7.917], [7.456, 5.294, 11.873], [3.392, 6.002, 7.3], [3.493, 7.612, 7.576], [8.762, 4.341, 11.914], [0.441, 7.893, 5.623], [5.853, 1.203, 6.108], [0.282, 7.858, 7.265], [1.754, 5.787, 7.366], [6.083, 5.442, 6.565], [6.455, 8.161, 10.061], [5.936, 0.256, 10.522], [0.398, 6.431, 8.075], [9.341, 2.633, 6.047], [7.1, 5.543, 10.314], [3.429, 2.787, 10.481], [2.081, 8.043, 5.351], [0.166, 2.857, 6.949], [4.703, 9.292, 5.942], [2.938, 4.066, 9.52], [6.062, 10.117, 6.453], [10.09, 9.16, 5.042], [2.936, 6.522, 15.519], [6.029, 2.026, 8.569], [3.439, 6.3, 11.347], [9.2, 10.286, 5.818], [3.766, 9.307, 14.454], [1.453, 3.816, 8.958], [9.315, 9.49, 12.268], [9.614, 5.577, 7.479], [9.459, 9.624, 13.832], [5.083, 4.996, 13.672], [9.874, 2.122, 9.472], [6.267, 6.156, 8.008], [4.651, 6.544, 10.316], [4.55, 5.86, 6.098], [6.883, 1.669, 19.514], [10.116, 6.56, 5.111], [7.469, 5.895, 5.792], [5.995, 3.833, 6.569], [8.076, 2.392, 7.026], [6.616, 0.582, 9.119], [3.167, 0.66, 12.452], [9.087, 5.544, 5.903], [9.696, 0.533, 9.877], [3.85, 4.76, 8.269], [10.242, 8.253, 11.707], [0.309, 9.879, 9.375], [3.91, 5.652, 12.755], [0.722, 7.077, 11.219], [6.465, 2.39, 7.051], [8.192, 0.298, 9.315], [0.412, 6.685, 9.652], [6.313, 9.329, 11.213], [6.449, 4.406, 20.215], [1.42, 5.831, 19.856], [4.735, 0.503, 21.948], [8.227, 1.765, 23.527], [9.548, 8.461, 16.574], [9.987, 8.865, 18.454], [4.445, 7.88, 15.88], [6.473, 2.916, 23.956], [4.557, 7.355, 18.134], [6.491, 8.428, 18.643], [9.974, 4.351, 22.425], [10.031, 4.982, 20.208], [4.735, 5.753, 21.943], [9.98, 0.475, 23.902], [1.224, 0.509, 21.944], [4.729, 7.013, 23.525], [2.232, 5.267, 18.039], [7.849, 4.814, 17.959], [9.983, 8.166, 23.954], [8.231, 8.481, 22.141], [4.732, 8.48, 22.136], [6.648, 9.842, 20.374], [0.69, 1.344, 15.293], [4.728, 1.765, 23.528], [4.565, 2.272, 18.914], [4.638, 5.875, 19.69], [9.585, 1.66, 19.685], [6.389, 3.302, 18.294], [4.954, 9.789, 18.401], [1.225, 1.766, 23.526], [3.08, 7.14, 20.172], [1.224, 3.233, 22.135], [1.227, 7.016, 23.521], [3.032, 10.165, 20.219], [10.449, 3.809, 14.096], [3.116, 3.281, 17.856], [6.484, 0.475, 23.899], [4.727, 3.227, 22.133], [2.977, 5.723, 23.887], [9.98, 9.603, 22.428], [8.223, 5.759, 21.944], [2.976, 4.346, 22.422], [8.225, 3.232, 22.137], [1.219, 5.756, 21.941], [1.905, 3.879, 16.058], [3.024, 4.566, 20.308], [3.706, 2.092, 16.324], [8.674, 6.574, 16.737], [1.011, 7.575, 18.889], [2.978, 8.163, 23.953], [1.099, 10.108, 18.334], [4.986, 0.616, 19.849], [8.676, 7.29, 18.841], [6.478, 5.724, 23.901], [9.806, 9.771, 20.35], [6.478, 8.165, 23.958], [2.9, 8.668, 18.757], [6.483, 9.599, 22.43], [8.235, 0.508, 21.946], [0.921, 0.917, 19.83], [8.113, 5.635, 19.832], [6.476, 4.35, 22.427], [6.354, 8.727, 14.724], [9.975, 2.917, 23.954], [2.978, 0.474, 23.895], [8.229, 7.013, 23.529], [2.976, 2.915, 23.953], [6.298, 2.373, 16.408], [1.777, 2.389, 18.938], [1.23, 8.483, 22.131], [9.974, 5.725, 23.897], [2.981, 9.599, 22.428], [4.868, 3.758, 14.658], [1.212, 9.43, 15.004], [7.977, 0.14, 15.534], [0.055, 5.958, 16.462], [4.831, 4.572, 18.051], [5.494, 6.3, 14.6], [2.958, 8.804, 16.81], [2.556, 2.29, 11.983], [1.72, 5.628, 16.371], [2.316, 7.491, 11.464], [6.394, 6.949, 19.986], [0.501, 5.794, 12.18], [8.248, 6.296, 14.871], [7.391, 6.818, 12.481], [10.434, 4.162, 12.394], [8.137, 9.983, 18.364], [1.271, 2.827, 14.754], [7.004, 7.244, 14.148], [0.877, 2.851, 11.613], [2.624, 2.998, 13.589], [8.236, 0.506, 19.935], [6.803, 7.569, 16.912]]}, "structure_after_r2SCAN": {"cell_angstrom": [10.5, 10.5, 29.0], "elements": "O O Si O O O O Si Si O O Si O O O Si O O Si Si Si O O Si O O O Si O O Si Si O O O O O Si Si O O O Si Si O O Si O O Si O O O O O O O O O Si O Si Si O O O O Si Si O O Si O Hf O Hf O Hf Hf O O Hf Hf O O O O Hf O O O O O O O Hf O Hf O Hf O Hf O O Hf O O Hf O O O Hf O Hf O O O O O Hf O O O Hf O O O O Hf Hf O Hf Hf Hf O O O Hf O O O O O Hf O Ba Ba O O O O Ge Ge O O O O O Ge O Ge Ge O O Ge O", "tags": "0111010001010011100100100000110011000100101011101110101000011010111101111122111211212222112221121111121221112222222211111211121212211212222112221111111111111111111111", "positions_angstrom": [[2.293, 9.936, 7.018], [5.274, 9.271, 12.316], [4.515, 10.328, 13.322], [2.707, 5.045, 10.694], [10.026, 10.475, 7.223], [9.774, 0.326, 11.475], [7.614, 9.796, 5.914], [3.198, 8.731, 6.423], [0.568, 2.601, 8.491], [5.419, 0.952, 14.212], [9.346, 1.275, 5.126], [5.299, 2.183, 15.35], [1.461, 1.271, 8.499], [9.196, 4.045, 5.258], [6.394, 4.368, 12.55], [6.21, 6.561, 9.605], [7.847, 9.227, 11.898], [6.15, 9.936, 8.07], [1.002, 10.329, 7.917], [7.606, 5.14, 11.788], [3.392, 6.002, 7.3], [3.493, 7.612, 7.576], [8.898, 4.164, 11.857], [0.441, 7.893, 5.623], [5.853, 1.203, 6.108], [0.282, 7.858, 7.265], [1.754, 5.787, 7.366], [6.083, 5.442, 6.565], [6.533, 8.102, 10.028], [6.031, 0.216, 10.536], [0.398, 6.431, 8.075], [9.341, 2.633, 6.047], [7.233, 5.468, 10.243], [3.509, 2.695, 10.358], [2.081, 8.043, 5.351], [0.166, 2.857, 6.949], [4.703, 9.292, 5.942], [2.973, 4.018, 9.504], [6.062, 10.117, 6.453], [10.09, 9.16, 5.042], [3.239, 6.401, 15.35], [6.029, 2.026, 8.569], [3.565, 6.203, 11.385], [9.2, 10.286, 5.818], [3.931, 9.268, 14.394], [1.464, 3.811, 8.975], [9.41, 9.432, 12.245], [9.614, 5.577, 7.479], [9.552, 9.535, 13.81], [5.287, 4.863, 13.631], [9.881, 2.123, 9.479], [6.267, 6.156, 8.008], [4.753, 6.451, 10.328], [4.55, 5.86, 6.098], [7.368, 1.712, 19.414], [10.116, 6.56, 5.111], [7.469, 5.895, 5.792], [5.995, 3.833, 6.569], [8.076, 2.392, 7.026], [6.64, 0.582, 9.112], [3.355, 0.634, 12.418], [9.087, 5.544, 5.903], [9.707, 0.53, 9.875], [3.85, 4.76, 8.269], [10.406, 8.239, 11.705], [0.32, 9.875, 9.369], [4.112, 5.627, 12.791], [0.828, 7.016, 11.218], [6.465, 2.39, 7.051], [8.218, 0.297, 9.276], [0.488, 6.663, 9.649], [6.423, 9.266, 11.178], [6.928, 4.444, 20.132], [1.915, 5.852, 19.786], [5.246, 0.582, 21.887], [8.738, 1.843, 23.466], [10.1, 8.472, 16.551], [10.5, 8.889, 18.421], [4.644, 7.802, 15.727], [6.984, 2.994, 23.895], [5.088, 7.382, 17.95], [6.948, 8.502, 18.599], [10.484, 4.429, 22.363], [10.535, 4.998, 20.161], [5.245, 5.831, 21.881], [10.491, 0.553, 23.84], [1.734, 0.587, 21.882], [5.24, 7.091, 23.463], [2.654, 5.251, 17.945], [8.293, 4.87, 17.872], [10.493, 8.244, 23.893], [8.741, 8.559, 22.08], [5.242, 8.558, 22.074], [7.107, 9.899, 20.306], [1.091, 1.24, 15.094], [5.238, 1.843, 23.466], [5.047, 2.328, 18.864], [5.151, 5.902, 19.584], [10.09, 1.722, 19.622], [6.837, 3.333, 18.193], [5.377, 9.835, 18.339], [1.735, 1.844, 23.464], [3.619, 7.182, 20.042], [1.735, 3.311, 22.073], [1.737, 7.094, 23.46], [3.53, 10.211, 20.181], [10.712, 3.782, 14.08], [3.559, 3.279, 17.802], [6.994, 0.553, 23.837], [5.238, 3.305, 22.071], [3.487, 5.802, 23.825], [10.49, 9.681, 22.366], [8.733, 5.837, 21.882], [3.486, 4.424, 22.36], [8.735, 3.31, 22.075], [1.729, 5.834, 21.88], [2.239, 3.777, 16.01], [3.545, 4.63, 20.238], [4.056, 1.978, 16.342], [9.12, 6.623, 16.694], [1.492, 7.594, 18.892], [3.488, 8.241, 23.891], [1.626, 10.129, 18.324], [5.451, 0.668, 19.794], [9.236, 7.29, 18.825], [6.988, 5.802, 23.839], [10.327, 9.832, 20.302], [6.988, 8.243, 23.896], [3.383, 8.711, 18.675], [6.993, 9.677, 22.368], [8.746, 0.586, 21.884], [1.423, 0.947, 19.792], [8.623, 5.648, 19.759], [6.986, 4.428, 22.365], [6.452, 8.511, 14.652], [10.485, 2.995, 23.893], [3.488, 0.552, 23.833], [8.739, 7.091, 23.467], [3.487, 2.993, 23.891], [6.639, 2.32, 16.333], [2.261, 2.453, 18.956], [1.74, 8.561, 22.069], [10.484, 5.803, 23.835], [3.491, 9.677, 22.366], [5.089, 3.612, 14.602], [1.392, 9.293, 14.824], [8.103, -0.107, 15.593], [0.446, 5.923, 16.377], [5.284, 4.592, 17.947], [5.824, 6.065, 14.624], [3.208, 8.669, 16.737], [2.713, 2.239, 11.904], [2.081, 5.529, 16.284], [2.428, 7.385, 11.483], [6.893, 6.974, 19.878], [0.545, 5.725, 12.142], [8.616, 6.344, 14.842], [7.598, 6.64, 12.448], [10.577, 4.057, 12.365], [8.641, 10.017, 18.345], [1.57, 2.788, 14.666], [7.247, 7.073, 14.112], [1.0, 2.726, 11.589], [2.859, 3.065, 13.44], [8.742, 0.586, 19.86], [7.498, 7.867, 16.871]]}, "run_times": ["melt and quench of 2 cells with the learned potential PET-MAD, 64 runs (166 atoms): 2,185 to 6,612 s each on 4 vCPUs (AMD EPYC, Intel Xeon).", "r²SCAN relaxation, 128 runs (166 atoms): 106 to 1,053 s each on 16 vCPUs (AMD EPYC, Intel Xeon).", "HSE06 single point, 4 runs (166 atoms): 388 to 528 s each on 16 vCPUs (AMD EPYC)."]}